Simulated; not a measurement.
{"formula": "K4TlF5", "space_group": "I4/m", "property": "band gap", "method": {"name": "HSE06, without phonons or spin–orbit coupling, but for the values that name the coupling", "program": "dft", "known_error": "In our tests on ten halides of Tl or Pb, HSE06 without spin–orbit coupling missed the measured gap by 0.3 eV on average, either way."}, "notes": ["The change that spin–orbit coupling makes to the gap is from HSE06 made self-consistent with it.", "In our tests on five halides of Tl or Pb, HSE06's gap with the coupling was 0.4 to 1.0 eV narrower than the measured one.", "Coordinates of k are in the reciprocal axes of the conventional cell."], "values": {"band_gap_eV": 5.63, "gap_type": "indirect", "valence_top_at": "zone-boundary point k = (0.5, 0.5, 0.5)", "conduction_bottom_at": "zone-boundary point k = (0.5, 0.5, 0)", "least_direct_gap_eV": 5.73, "least_direct_gap_at": "zone-boundary point k = (0.5, 0, 0.5)", "band_gap_with_spin_orbit_eV": 5.19, "gap_type_with_spin_orbit": "indirect, but nearly direct", "least_direct_gap_with_spin_orbit_eV": 5.21}, "structure": {"cell": {"a": 8.493, "c": 5.373}, "sites": [["K", "8h", 0.199, 0.3972, 0], ["Tl", "2a", 0, 0, 0], ["F", "2b", 0, 0, 0.5], ["F", "8h", 0.1034, 0.6919, 0]], "relaxed_in": "r²SCAN", "starting_structure": "a calculated one from the Alexandria database"}, "ground_state": {"method": "r²SCAN", "program": "dft", "energy_above_hull_meV_per_atom": 11, "band_gap_eV": 4.85, "band_gap_with_spin_orbit_eV": 4.39, "magnetic_order": "none"}, "run_times": {"this_property": ["HSE06 single point with band energies, 2 runs (10 atoms): 11 s (3×3×3 k-mesh, bands at 3 k-points) and 15 s (45 k-points, bands at 4 k-points) on 16 vCPUs (Intel Xeon).", "HSE06+SOC single point with band energies (10 atoms, 3×3×3 k-mesh, bands at 3 k-points): 63 s on 16 vCPUs (Intel Xeon).", "Together these used 24 vCPU-minutes."]}}